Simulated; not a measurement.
{"formula": "Sr2GaSiP", "space_group": "P2_1/m", "property": "point defect", "of": {"defect": "P vacancy"}, "method": {"name": "HSE06 supercell at one k-point, with the atoms held where r²SCAN+rVV10 left them after a search in PBEsol, and corrected for its size", "program": "VASP 6.6.1, with our DFT code for the band gap and the permittivities, and pydefect 0.10.1 for the correction", "known_error": "Seven anion vacancies' levels were 0.5 eV from measured ones on average."}, "notes": ["Charges from +3 to +1 were calculated, in a supercell of 50 atoms whose images lie 10.9 Å apart. There, at one mean-value k-point, away from Γ, VASP relaxed five defect structures with PBEsol, and then, with r²SCAN+rVV10, the best at each charge that the defect held. A relaxation stops, often at its first step in the second functional, once it is predicted to gain under 4 meV more in the first or 8 meV in the second, and that gain is counted. One that runs out of steps may have up to 50 meV left. The size correction (after Kumagai and Oba) uses a static permittivity of 17 to 26 by axis.", "A shallow level's depth isn't the hybrid's own, since the model takes its mass and permittivity from the study in r²SCAN."], "caution": "Some of these results are doubtful; see the notes after them.", "structure": {"cell": {"a": 7.446, "b": 4.199, "c": 9.317, "beta": 107.5}, "sites": [["Sr", "2e", 0.1842, 0.25, 0.4029], ["Sr", "2e", 0.231, 0.25, 0.964], ["Ga", "2e", 0.5024, 0.25, 0.7344], ["Si", "2e", 0.68, 0.25, 0.3004], ["P", "2e", 0.823, 0.25, 0.8232]], "relaxed_in": "r²SCAN+rVV10", "starting_structure": "a calculated one from the Alexandria database"}, "values": {"host_band_gap_eV": 0.44, "stable_charges": [1, 0], "further_charges_may_be_stable": true, "transition_levels": [{"charges": "+1/0", "above_valence_band_eV": 0.43, "below_conduction_band_eV": 0.01, "kind": "shallow donor"}]}, "ground_state": {"method": "r²SCAN+rVV10", "program": "our DFT code", "energy_above_hull_meV_per_atom": 102, "magnetic_order": "none"}, "notes_on_the_results": {"notes": ["VASP then ran HSE06 on two of the defect's structures and on the perfect cell, with the atoms held. Those are the states that were stable in r²SCAN or might become so, and the hybrid hasn't tested any other charge. The valence-band top is the perfect cell's highest level, moved by r²SCAN's step from its k-point to the true top, and the gap of 0.4 eV is HSE06's by our DFT code.", "As the Fermi level rises through the gap, the defect's charge goes from +1 to 0. (+1/0) is shallow: no supercell had that charge, and a hydrogen-like model with a calculated band mass of 0.42 free-electron masses binds it by roughly 0.013 eV. No negative state was found to be stable in the gap.", "Counting from the valence-band top, the study from r²SCAN+rVV10's energies, in the same gap, has (+1/0) shallow, about 0.013 eV from the conduction-band bottom by a hydrogen-like model.", "At a charge of +1, its nearest Ga (at first 2.28 Å away) moves about 0.35 Å inwards.", "No run was made at a charge of 0, so a deeper state there isn't ruled out. No run was made at a negative charge, since the search stops where PBEsol shows no level of the defect's own for more electrons, so such a state isn't ruled out.", "The remaining notes are on the crystal's structure and ground state.", "In r²SCAN+rVV10, a gap as narrow as this crystal's is often half the real one, or less."]}, "run_times": {"this_property": ["Our DFT code, r²SCAN single point, 2 runs (10 atoms): 6 s (36 k-points) and 14 s (144 k-points) on 4 vCPUs (AMD EPYC).", "Our DFT code, r²SCAN single point with band energies (10 atoms, 90 k-points, bands at 157 k-points): 9 s on 16 vCPUs (AMD EPYC).", "Our DFT code, r²SCAN single point with band energies, 2 runs (10 atoms): 15 s (90 k-points, bands at 35 k-points) and 36 s (72 k-points, bands at 4 k-points) on 4 vCPUs.", "Our DFT code, HSE06 single point with band energies, 4 runs (10 atoms, 70 k-points): from 1.9 min (bands at 4 k-points) to 9.0 min (bands at 8 k-points) on 16 vCPUs, summing to 18 min.", "Our DFT code, r²SCAN DFPT Γ-point phonons, permittivity and Born charges with their ground state (10 atoms, 144 k-points, further k-points of its own for the field's response): 3.4 min on 16 vCPUs (AMD EPYC).", "pydefect, finite-size charge corrections, 10 runs: 2 to 3 s each on 4 vCPUs (AMD EPYC), summing to 28 s.", "Its runs, timed or not, include those on the perfect crystal, and the semilocal search for the defect's structures."]}}